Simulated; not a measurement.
{"formula": "BaSr2TeO6", "space_group": "P2_1/c", "property": "electric field gradients and quadrupole couplings", "method": {"name": "r²SCAN", "program": "dft", "known_error": "In our tests on 74 crystals, 83 quadrupole couplings of various elements lay typically 10% from the measured ones, and within 25% four times in five, though small ones can be far off."}, "notes": ["The gradients are for atoms at rest. Vzz is the tensor's principal value of largest size. A coupling is the size of eQVzz/h, for the isotope's tabulated quadrupole moment Q (Stone, IAEA, INDC(NDS)-0833, 2021). A site's number counts its element's sites in the structure's order.", "Spin–orbit coupling is left out, which can move the gradients at and beside Te. In our tests it moved some heavy elements' by next to nothing, and Bi's in Bi₂Se₃ by over half.", "The remaining notes are on the crystal's structure and ground state.", "The gap in r²SCAN is typically 20 to 30% too narrow, by our tests."], "caution": "Some of these results are doubtful; see the notes after them.", "structure": {"cell": {"a": 5.91, "b": 6.292, "c": 10.334, "beta": 124.14}, "sites": [["Ba", "2a", 0, 0, 0], ["Sr", "4e", 0.2232, 0.0438, 0.7365], ["Te", "2d", 0.5, 0, 0.5], ["O", "4e", 0.1942, 0.1632, 0.4657], ["O", "4e", 0.2591, 0.7477, 0.9115], ["O", "4e", 0.4085, 0.0814, 0.2945]], "relaxed_in": "r²SCAN", "starting_structure": "a calculated one from the Alexandria database"}, "values": {"sites": {"Ba": {"Vzz_1e21_V_per_m2": -13.8, "asymmetry": 0.35, "isotope": "137Ba", "quadrupole_coupling_size_MHz": 78.5, "highest_NQR_line_MHz": 40.0}, "Sr": {"Vzz_1e21_V_per_m2": -6.42, "asymmetry": 0.89, "isotope": "87Sr", "quadrupole_coupling_size_MHz": 47.3, "highest_NQR_line_MHz": 7.36}, "Te": {"Vzz_1e21_V_per_m2": 1.68, "asymmetry": 0.98}, "O1": {"Vzz_1e21_V_per_m2": 9.9, "asymmetry": 0.22, "Vzz_axis": "towards a neighbouring Te", "isotope": "17O", "quadrupole_coupling_size_MHz": 6.13, "highest_NQR_line_MHz": 1.82}, "O2": {"Vzz_1e21_V_per_m2": 10.5, "asymmetry": 0.21, "Vzz_axis": "towards a neighbouring Te", "isotope": "17O", "quadrupole_coupling_size_MHz": 6.49, "highest_NQR_line_MHz": 1.93}, "O3": {"Vzz_1e21_V_per_m2": 10.6, "asymmetry": 0.05, "Vzz_axis": "towards a neighbouring Te", "isotope": "17O", "quadrupole_coupling_size_MHz": 6.54, "highest_NQR_line_MHz": 1.96}}}, "ground_state": {"method": "r²SCAN", "program": "dft", "energy_above_hull_meV_per_atom": 78, "magnetic_order": "none"}, "notes_on_the_results": {"notes": ["By Löwdin's projections, O1's p orbital along the axis of Vzz holds 1.50 electrons, and the two across it 1.77 each on average; O2's p orbital along the axis of Vzz holds 1.50 electrons, and the two across it 1.78 each on average; O3's p orbital along the axis of Vzz holds 1.50 electrons, and the two across it 1.77 each on average. These counts move charge from anions to cations, so they compare only between sites with like neighbours, and to about 0.03 electron. In our tests such counts followed large changes of a gradient, but not always those of about 10%.", "Where the asymmetry is near 1, Vzz's sign and axis say little."]}, "run_times": {"this_property": ["r²SCAN single point with electric field gradients (20 atoms, 120 k-points): 8 s on 16 vCPUs (AMD EPYC).", "r²SCAN single point (20 atoms, 120 k-points): 17 s on 16 vCPUs (AMD EPYC).", "Together these used 6.7 vCPU-minutes."]}}